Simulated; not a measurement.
{"formula": "ZrMn6Ge5Sb", "space_group": "P-6m2", "property": "plasma frequency and Fermi velocity", "method": {"name": "r²SCAN", "program": "The DFT code and BoltzTraP2 26.3.1", "known_error": "In our tests on 28 metals, its plasma frequencies missed the measured ones by 13% in the median and were mostly too high, most of all in the magnets Fe and FeSn, at 1.7 and 2.6 times the measured."}, "notes": ["BoltzTraP2 interpolated the bands from 325 irreducible k-points. The sums over the Fermi surface are at 300 K, without spin–orbit coupling. The plasma frequency is Drude's, unscreened. All electrons are taken to have one mean free path λ, which isn't calculated. Correlations that make electrons heavier are left out.", "These are the figures of the magnetic order that is given, and can change much with that order.", "The remaining notes are on the crystal's structure and ground state.", "r²SCAN can give a metal moments that are too large, or that the real one lacks, and can choose the wrong order."], "caution": "The crystal's structure or ground state is in some doubt; see the notes after the results.", "structure": {"cell": {"a": 5.161, "c": 8.334}, "sites": [["Zr", "1a", 0, 0, 0], ["Mn", "6n", 0.4981, 0.5019, 0.2435], ["Ge", "1c", "1/3", "2/3", 0], ["Ge", "1d", "1/3", "2/3", 0.5], ["Ge", "1e", "2/3", "1/3", 0], ["Ge", "2g", 0, 0, 0.3332], ["Sb", "1f", "2/3", "1/3", 0.5]], "relaxed_in": "r²SCAN", "starting_structure": "a calculated one, made by putting other elements into a structure from the Materials Project or the Crystallography Open Database and relaxing it with the learned potential PET-OMat"}, "values": {"plasma_frequency_eV": 1.36, "rms_fermi_velocity_1e5_m_per_s": 1.8, "resistivity_times_mean_free_path_1e-16_ohm_m2": 55.1, "lowest_plasma_frequency_eV": 1.31, "highest_plasma_frequency_eV": 1.47, "resistivity_times_mean_free_path_along_best_axis_1e-16_ohm_m2": 52.1, "resistivity_times_mean_free_path_along_worst_axis_1e-16_ohm_m2": 56.6}, "ground_state": {"method": "r²SCAN", "program": "dft", "energy_above_hull_meV_per_atom": 66, "magnetic_order": "antiferromagnetic", "kind_of_order_is_decided_in_this_method": false}, "notes_on_the_results": {"notes": ["The plasma frequency is 1.31 eV in the ab plane and 1.47 along c, with a root mean square of 1.36. On their own k-mesh, these sums have 0.32 states per eV and atom at the Fermi level.", "The resistivity times λ is 56.6 × 10⁻¹⁶ Ω m² in the ab plane and 52.1 along c, with a harmonic mean of 55.1.", "The remaining notes are on the crystal's structure and ground state.", "The magnetic order is undecided, since the lowest states are too close to rank with confidence."]}, "run_times": {"this_property": ["r²SCAN single point with band energies, 7 runs (26 atoms, 300 k-points, spin-polarised): from 52 s (bands at 24 k-points) to 5.2 min (bands at 320 k-points) on 16 vCPUs (AMD EPYC), summing to 24 min.", "BoltzTraP2, band interpolation and Boltzmann transport, 4 runs (26 atoms, 20 bands): from 3 s (148 irreducible k-points) to 7 s (325 irreducible k-points) on 4 vCPUs (AMD EPYC), summing to 20 s.", "Together these used 6.4 vCPU-hours."]}}